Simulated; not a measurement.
{"formula": "VNiZn", "space_group": "Pmmn", "property": "orbital make-up of the electronic states", "method": {"name": "r²SCAN, with Löwdin's projections of the states", "program": "our DFT code", "known_error": "In our tests on 61 crystals, our DFT code and VASP agreed within 0.05 eV on a centre and 1 point on a share nine times in ten, but another choice of orbitals often changes a share by 10 to 60% of itself, and typically moves a centre by 0.1 eV, or by 0.3 for an early metal's d and 0.7 for a metal's p."}, "notes": ["Our DFT code projects the states on free atoms' orbitals, made orthogonal by Löwdin's method, and our own script averages over energy, so counts and shares are approximate.", "A shell's centre is the mean energy of the middle 80% of its filled states, over all its element's atoms, and its marks are the means around their 10% and 90% points. Its count includes its share of the bonds, so a formally empty shell has one too.", "In our tests against measurement (in arXiv:1505.05245 and arXiv:2007.11150), r²SCAN put the d states of Zn and Cd 1.6 to 3.2 eV too high.", "Energies are from the Fermi level, and states are counted down to −12 eV, or −17 for V 3d and Zn 3d. A shell may have gaps between its marks, so its centre is a mean and needn't be a level. Weight in a distant band can pull a mark far out, and the centre too.", "Densities of states are of both spins, and are converged to about 5%, except beside narrow peaks and in dips. Those at the Fermi level are averaged over about 0.1 eV, so beside a steep edge they take in its tail.", "The rest of the states lies in shells that aren't named, such as most elements' outer s, or in no orbital, as between the atoms. Most metals' empty p shells aren't projected on, so their neighbours' counts and shares take in part of that weight."], "caution": "The crystal's structure or ground state is in some doubt; see the notes after the results.", "values": {"filled_shells": {"V 3d": {"electrons_per_atom": 4.0, "centre_eV": -2.14, "lower_mark_eV": -3.9, "upper_mark_eV": -0.5}, "Ni 3d": {"electrons_per_atom": 8.9, "centre_eV": -2.46, "lower_mark_eV": -3.7, "upper_mark_eV": -1.1}, "Zn 3d": {"electrons_per_atom": 10.0, "centre_eV": -7.82, "lower_mark_eV": -8.4, "upper_mark_eV": -7.2}}, "states_at_the_fermi_level_per_eV_per_atom": 0.63, "mean_states_per_eV_per_atom_in_ranges_from_the_fermi_level": {"−1.5 to 0 eV": 0.77, "−0.3 to 0 eV": 0.6, "0 to 0.3 eV": 0.65, "0 to 1.5 eV": 0.87}, "shares_at_the_fermi_level_percent": {"V 3d": 52, "Ni 3d": 29, "the rest": 19}, "states_at_the_fermi_level_per_eV_per_atom_of_its_element": {"V 3d": 0.99, "Ni 3d": 0.55, "Zn 3d": 0.006}}, "structure": {"origin_choice": 2, "cell": {"a": 2.817, "b": 3.09, "c": 8.523}, "sites": [["V", "2a", 0.25, 0.25, 0.0887], ["Ni", "2a", 0.25, 0.25, 0.7537], ["Zn", "2a", 0.25, 0.25, 0.4096]], "relaxed_in": "r²SCAN", "starting_structure": "a calculated one from the Alexandria database"}, "ground_state": {"method": "r²SCAN", "program": "our DFT code", "energy_above_hull_meV_per_atom": 55, "magnetic_order": "antiferromagnetic", "kind_of_order_is_decided_in_this_method": false}, "notes_on_the_results": {"notes": ["Within 1.5 eV of the Fermi level the density of states, per eV and atom and averaged over about 0.1 eV, is highest (1.25) at +0.45 eV. Within 1.5 eV of the Fermi level it is lowest (0.48) at −0.60 eV.", "The remaining notes are on the crystal's structure and ground state.", "The crystal's relaxation began in space group P4/nmm with 6 atoms in the primitive cell, and didn't keep that symmetry.", "The magnetic order is undecided, since the lowest states are too close to rank with confidence. DFT often gives a metal weak moments that the real one lacks, so this one's may not be real.", "The pattern of the opposed spins is in doubt, since the order that was lowest in rougher runs seems to lack a change of structure by which the ground state gained.", "Against the structure on which the magnetic orders were first compared, the lowest one's relaxation strains the crystal by up to 4.8%."]}, "run_times": {"this_property": ["Our DFT code, r²SCAN single point with density of states (12 atoms, 336 k-points, 2,016-point k-mesh for the density of states, spin-polarised): 2.9 min on 16 vCPUs (AMD EPYC)."]}}